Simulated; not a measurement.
{"formula": "LaPtGa6", "space_group": "P4/mmm", "property": "phonon-limited electrical resistivity", "method": {"name": "Harmonic phonons and their coupling to the electrons by linear response in r²SCAN, without spin–orbit coupling, and then the Boltzmann equation, whose result our own script scales to the converged plasma energy", "program": "dft", "known_error": "In our tests it gave 0.35 to 1.6 times the measured resistivities of 37 compounds, and typically 0.85 times."}, "notes": ["The mesh of phonons stands for a supercell 12 Å wide. The electrons' smearing of 0.4 eV, with which the phonons were calculated, can hide a weak charge-density wave. For the sums over the Fermi surface, the phonons and their coupling were interpolated onto a much denser mesh.", "The resistivity that is given without an axis is the inverse of the conductivity's mean over directions, the mean free path is a mean too, and the plasma energy a root mean square.", "Spin–orbit coupling is left out, which may matter with Pt.", "In our tests on 20 superconductors, λ in r²SCAN was typically 1.5 times the value inferred from experiment."], "caution": "Some of these results are doubtful; see the notes after them.", "values": {"resistivity_300K_microohm_cm": 22, "resistivity_by_axis_300K_microohm_cm": {"a": 18, "c": 37}, "resistivity_rise_300K_percent_per_K": 0.35, "resistivity_77K_microohm_cm": 4.1, "resistivity_of_8nm_wire_along_best_of_three_axes_300K_microohm_cm": 35, "current_weighted_mean_free_path_300K_nm": 8.7, "drude_lifetime_300K_fs": 9.7, "electronic_thermal_conductivity_by_wiedemann_franz_300K_W_per_m_K": 33, "plasma_energy_eV": 4.8, "plasma_energy_by_axis_eV": {"a": 5.2, "c": 3.7}, "root_mean_square_fermi_speed_1e6_m_per_s": 0.77, "states_of_both_spins_at_fermi_level_per_eV_per_atom": 0.28, "electron_phonon_coupling_lambda": 0.44, "transport_electron_phonon_coupling": 0.43, "phonon_energy_below_which_half_of_the_transport_coupling_lies_meV": 12, "phonon_energy_below_which_half_of_the_resistivity_at_77K_lies_meV": 9.5}, "structure": {"cell": {"a": 4.373, "c": 7.955}, "sites": [["La", "1a", 0, 0, 0], ["Pt", "1b", 0, 0, 0.5], ["Ga", "2h", 0.5, 0.5, 0.1521], ["Ga", "4i", 0, 0.5, 0.3294]], "relaxed_in": "r²SCAN", "starting_structure": "a calculated one from the Alexandria database"}, "ground_state": {"method": "r²SCAN", "program": "dft", "energy_above_hull_meV_per_atom": 0, "magnetic_order": "none"}, "notes_on_the_results": {"notes": ["In μΩ cm, the resistivity is 1207 times the transport coupling, λ_tr, over the square of the plasma energy in eV, times 0.97 for how fully 300 K excites the phonons, and times 1.00 for the rest: the current favours the states that scatter least, and the bands change within kT of the Fermi level. The rise with temperature and the value at 77 K are by Ziman's formula, which at 77 K lay 10 to 80% above the full Boltzmann equation in our tests.", "The wire is a square one along a, the best of three directions at right angles, whose walls scatter every electron diffusely. Wires in other directions may differ: in our two tests on cubic metals, they gave up to 7% more in NiAl, and about twice as much in ReO₃.", "The mean free path isn't scaled to the converged plasma energy, and its convergence with the mesh for the Fermi surface wasn't checked. With an eighth of the points on the mesh for the Fermi surface, the resistivity comes out within 1%, and the wire's differs by 1%. The full mesh's density of states is within 3% of the converged one. The phonons' own mesh wasn't refined. At q = (0, 0, 0.5), q = (0.5, 0, 0.5) and q = (0.5, 0.5, 0.5) in the reciprocal axes of the cell that is given, where a distortion would double the primitive cell, the phonons are merely interpolated, so an instability there could be missed."]}, "run_times": {"this_property": ["r²SCAN single point, 2 runs (8 atoms): 8 s (64 k-points) and 23 s (576 k-points) on 4 vCPUs (Intel Xeon).", "r²SCAN relaxation (8 atoms, 294 k-points, 5 steps): 25 s on 4 vCPUs (Intel Xeon).", "r²SCAN relaxation (8 atoms, 576 k-points, 5 steps): 19 s on 16 vCPUs (Intel Xeon).", "r²SCAN DFPT electron–phonon coupling with its ground state, Boltzmann resistivity and Eliashberg equations (8 atoms, 216 k-points, 8-point q-mesh, 4,096-point fine k- and q-mesh): 23 min on 60 vCPUs (Intel Xeon).", "Together these used 23 vCPU-hours."]}}